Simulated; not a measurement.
{"formula": "YNi4Sb2", "space_group": "P4_2/mnm", "property": "Mössbauer parameters", "of": {"nucleus": "121Sb"}, "method": {"name": "r²SCAN", "program": "dft", "known_error": "In our tests its isomer shifts missed 16 measured ones by 0.5 mm/s on average, and its quadrupole couplings missed 83 measured ones of various elements, three of them Sb's, by 10% in the median."}, "notes": ["The parameters are for atoms at rest. Velocities are for the γ ray of 37.13 keV. The coupling is eQVzz, for the ground level's tabulated quadrupole moment Q of −543 mb (Stone, IAEA, INDC(NDS)-0833, 2021).", "The isomer shift is against InSb, from the density at the nucleus by a straight line that is fitted to the measured shifts of 16 sites. In our tests that line put InSb itself at +0.47 mm/s, and not at zero. How well it ranks similar crystals hasn't been tested.", "Spin–orbit coupling is left out, which can move the gradients at and beside Sb. In our tests it moved some heavy elements' by next to nothing, and Bi's in Bi₂Se₃ by over half."], "values": {"sites": {"Sb": {"isomer_shift_mm_per_s": 2.55, "quadrupole_coupling_mm_per_s": -5.59, "Vzz_1e21_V_per_m2": 12.7, "asymmetry": 0.69, "Vzz_axis": "at right angles to c"}}}, "structure": {"cell": {"a": 7.494, "c": 4.01}, "sites": [["Y", "2a", 0, 0, 0], ["Ni", "8i", 0.1375, 0.592, 0], ["Sb", "4f", 0.2824, 0.2824, 0]], "relaxed_in": "r²SCAN", "starting_structure": "a calculated one from the Alexandria database"}, "ground_state": {"method": "r²SCAN", "program": "dft", "energy_above_hull_meV_per_atom": 87, "magnetic_order": "none"}, "notes_on_the_results": {"notes": ["By Löwdin's projections, Sb's valence shell holds 1.52 s and 3.83 p electrons, of which the p orbital along the axis of Vzz holds 1.21 electrons, and the two across it 1.31 each on average. These counts move charge from anions to cations, so they compare only between sites with like neighbours, and to about 0.03 electron. In our tests an imbalance of under 0.2 electron followed the gradient poorly. In a few test crystals an s electron was worth about −19 mm/s of shift, and a p electron +1."]}, "run_times": {"this_property": ["r²SCAN single point with electric field gradients (14 atoms, 792 k-points): 32 s on 16 vCPUs (Intel Xeon).", "r²SCAN single point with electric field gradients (14 atoms, 384 k-points): 53 s on 4 vCPUs (Intel Xeon).", "r²SCAN single point (14 atoms, 384 k-points): 84 s on 4 vCPUs (Intel Xeon).", "Together these used 18 vCPU-minutes."]}}